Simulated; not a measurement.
{"formula": "SrGe3Se4", "space_group": "Pm", "property": "effective masses", "method": {"name": "r²SCAN+rVV10 without spin–orbit coupling or phonons, as the bare bands' conductivity masses, averaged over each edge's carriers at 300 K", "program": "The DFT code and BoltzTraP2 26.3.1", "known_error": "In our tests against HSE06 with spin–orbit coupling, r²SCAN's mean masses were 8% off for the electrons of 12 semiconductors and 13% off for the holes of nine, which were mostly too light."}, "notes": ["A carrier's mass is the harmonic mean over directions.", "The distance to the next band is the least at one k-point, among the states within 0.1 eV of the edge.", "Coordinates of k are in the reciprocal axes of the conventional cell."], "caution": "The crystal's structure or ground state is in some doubt; see the notes after the results.", "values": {"electron_mass_mₑ": 0.35, "electron_masses_by_direction_mₑ": {"at 5° from a": 0.23, "along b": 0.25, "at 5° from the normal to the ab plane": 4.1}, "electron_density_of_states_mass_mₑ": 0.53, "effective_density_of_conduction_states_at_300_K_per_cm3": 9.7e+18, "conduction_bottom_at": "zone-boundary point k = (0.5, 0, 0)", "distance_to_the_next_conduction_band_eV": 0.52, "hole_mass_mₑ": 0.56, "hole_masses_by_direction_mₑ": {"along a": 0.32, "along b": 0.65, "along c": 1.5}, "hole_density_of_states_mass_mₑ": 0.6, "effective_density_of_valence_states_at_300_K_per_cm3": 1.2e+19, "valence_top_at": "zone-boundary point k = (0.5, 0, 0)", "distance_to_the_next_valence_band_eV": 0.16}, "structure": {"cell": {"a": 4.351, "b": 3.996, "c": 11.337, "beta": 89.88}, "sites": [["Sr", "1a", 0, 0, 0], ["Ge", "1a", 0.22, 0, 0.4945], ["Ge", "1b", 0.5485, 0.5, 0.2872], ["Ge", "1b", 0.8113, 0.5, 0.7707], ["Se", "1a", 0.4437, 0, 0.7726], ["Se", "1a", 0.9353, 0, 0.2883], ["Se", "1b", 0.4992, 0.5, 0.07], ["Se", "1b", 0.8715, 0.5, 0.5558]], "relaxed_in": "r²SCAN+rVV10", "starting_structure": "a calculated one from the Open Quantum Materials Database"}, "ground_state": {"method": "r²SCAN+rVV10", "program": "dft", "energy_above_hull_meV_per_atom": 76, "magnetic_order": "none"}, "notes_on_the_results": {"notes": ["The remaining notes are on the crystal's structure and ground state.", "At its size, the gap in r²SCAN+rVV10 is typically 20 to 40% too narrow, by our tests, and can be under half the real one."]}, "run_times": {"this_property": ["r²SCAN+rVV10 single point with band energies, 5 runs (8 atoms, 120 k-points): from 13 s (bands at 80 k-points) to 34 s (bands at 320 k-points) on 16 vCPUs (AMD EPYC), summing to 2.0 min.", "BoltzTraP2, band interpolation and Boltzmann transport (8 atoms, 3 bands, 558 irreducible k-points): 6 s on 4 vCPUs (AMD EPYC).", "Together these used 32 vCPU-minutes."]}}